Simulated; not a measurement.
{"formula": "LiNiPO4", "space_group": "Cmcm", "property": "phonon spectrum", "method": {"name": "harmonic phonons by finite displacements in r²SCAN+U", "program": "The DFT code for the forces and phonopy 4.13 for the interpolation, with our own scripts for the force constants and sums", "known_error": "In our tests of r²SCAN on magnetic insulators, mostly with a U, the highest optical frequency at Γ, without any longitudinal shift, was typically 1% from the measured one and at worst 35% (17 crystals), and the entropy, which lacks the spins' part, up to 22% too low (4)."}, "notes": ["The force constants are from frozen waves at 6 distinct wavevectors, on a superlattice that is at least 9 Å across.", "The LO–TO splitting is from Born charges and ε∞ found by perturbation theory with PBEsol+U, on the crystal as relaxed in PBEsol+U, with a U of 6.2 eV on Ni, so the longitudinal modes and the highest frequency are less sure than the rest.", "The optical frequencies at Γ are without the shift of the longitudinal modes.", "On a superlattice under 10 Å across the displacements may be off by 5% or more, since it has few of the long waves on which they rest.", "The sums over the modes are given whether or not the crystal survives to each temperature, and leave out anharmonicity, thermal expansion and the spins' part.", "An instability between the calculated wavevectors could be missed, as could a weak one to a uniform strain.", "The Debye temperature is that of a Debye spectrum with the same mean frequency, and can lie far from the usual one, which rests on the sound waves.", "The dispersion's lines are in the reciprocal axes of the conventional cell, and run from Γ up to the wave that doubles the primitive cell. A point with * is interpolated, which is least sure for the lowest branches, and can make a real mode imaginary. At ζ = 0 the longitudinal modes have their shift for that direction. On a superlattice under 10 Å across, a low mode with * can be off by half or more, as one was in our test of HfVGe.", "Wavevectors q are in the reciprocal axes of the conventional cell. After ≡ comes the shortest equivalent one.", "The remaining notes are on the crystal's structure and ground state.", "The measured crystal that matches it was made under high pressure, and may be only metastable at normal pressure.", "In our tests on oxides of divalent Mn or Ni, the gap in r²SCAN with a U was mostly too narrow, by up to 1.8 eV.", "r²SCAN+U can choose the wrong magnetic order, or give one to a crystal that really has none."], "values": {"has_imaginary_modes": false, "highest_frequency_cm-1": 1179, "optical_frequencies_at_gamma_cm-1": [145, 173, 184, 188, 194, 219, 219, 249, 249, 252, 257, 260, 274, 304, 322, 363, 369, 377, 392, 444, 449, 456, 507, 511, 511, 526, 553, 594, 599, 620, 642, 898, 909, 916, 928, 1052, 1065, 1093, 1147], "highest_longitudinal_frequency_at_gamma_cm-1": 1179, "frequencies_at_zone_boundary_cm-1": {"q = (0, 0, 1/2)": [102, 102, 118, 118, 166, 166, 189, 189, 235, 235, 254, 254, 268, 268, 297, 297, 304, 304, 362, 362, 409, 409, 438, 438, 446, 446, 496, 496, 542, 542, 626, 626, 647, 647, 903, 903, 923, 923, 1055, 1055, 1170, 1170], "q = (1, 0, 0) ≡ (0, 1, 0)": [118, 137, 150, 162, 167, 190, 190, 191, 201, 202, 214, 237, 238, 243, 274, 279, 289, 308, 320, 355, 400, 401, 462, 483, 484, 505, 509, 520, 520, 565, 596, 614, 636, 640, 908, 921, 935, 940, 1081, 1109, 1126, 1145], "q = (1, 0, 1/2) ≡ (0, 1, 1/2)": [123, 123, 166, 166, 189, 189, 190, 190, 220, 220, 222, 222, 254, 254, 288, 288, 304, 304, 328, 328, 426, 426, 442, 442, 479, 479, 501, 501, 548, 548, 609, 609, 641, 641, 914, 914, 940, 940, 1099, 1099, 1128, 1128], "q = (1/2, 1/2, 0)": [125, 130, 138, 160, 174, 183, 185, 199, 217, 235, 235, 262, 263, 274, 284, 286, 291, 330, 330, 348, 397, 404, 433, 467, 470, 493, 512, 518, 549, 551, 591, 592, 634, 643, 912, 916, 926, 990, 1061, 1111, 1119, 1121], "q = (1/2, 1/2, 1/2)": [146, 146, 169, 169, 180, 180, 214, 214, 232, 232, 247, 247, 272, 272, 286, 286, 292, 292, 347, 347, 419, 419, 433, 433, 462, 462, 502, 502, 544, 544, 618, 618, 631, 631, 915, 915, 960, 960, 1062, 1062, 1140, 1140]}, "dispersion_cm-1": {"(ζ, 0, 0)": {"ζ = 0": [0, 0, 0, 145, 173, 188, 194, 219, 219, 222, 249, 252, 255, 257, 260, 304, 322, 360, 363, 369, 377, 392, 444, 449, 456, 507, 511, 511, 535, 553, 594, 599, 620, 642, 898, 916, 928, 1052, 1055, 1065, 1093, 1147], "ζ = 1/2*": [110, 116, 153, 169, 172, 187, 193, 196, 212, 215, 244, 270, 281, 282, 286, 289, 295, 315, 318, 347, 389, 403, 432, 463, 471, 498, 514, 516, 546, 547, 592, 602, 636, 636, 913, 920, 927, 1005, 1063, 1101, 1107, 1125], "ζ = 1": [118, 137, 150, 162, 167, 190, 190, 191, 201, 202, 214, 237, 238, 243, 274, 279, 289, 308, 320, 355, 400, 401, 462, 483, 484, 505, 509, 520, 520, 565, 596, 614, 636, 640, 908, 921, 935, 940, 1081, 1109, 1126, 1145]}, "(0, ζ, 0)": {"ζ = 0": [0, 0, 0, 145, 173, 184, 188, 194, 219, 219, 249, 249, 252, 260, 261, 274, 304, 342, 363, 369, 377, 433, 444, 449, 456, 507, 511, 523, 526, 553, 599, 620, 633, 642, 898, 909, 928, 934, 1052, 1093, 1147, 1160], "ζ = 1/2*": [72, 88, 144, 144, 170, 182, 193, 196, 204, 213, 223, 233, 243, 246, 272, 288, 312, 312, 326, 366, 404, 415, 431, 474, 485, 509, 509, 516, 522, 561, 598, 604, 639, 647, 899, 919, 935, 935, 1063, 1100, 1137, 1155], "ζ = 1": [118, 137, 150, 162, 167, 190, 190, 191, 201, 202, 214, 237, 238, 243, 274, 279, 289, 308, 320, 355, 400, 401, 462, 483, 484, 505, 509, 520, 520, 565, 596, 614, 636, 640, 908, 921, 935, 940, 1081, 1109, 1126, 1145]}, "(0, 0, ζ)": {"ζ = 0": [0, 0, 0, 145, 173, 184, 188, 194, 219, 233, 249, 249, 252, 257, 260, 274, 304, 322, 369, 377, 384, 392, 444, 449, 456, 511, 511, 526, 542, 553, 594, 620, 639, 642, 898, 909, 916, 928, 1052, 1065, 1147, 1179], "ζ = 1/4*": [52, 60, 96, 146, 168, 176, 184, 202, 211, 247, 249, 250, 253, 267, 272, 281, 307, 315, 367, 368, 395, 399, 441, 443, 453, 483, 506, 514, 531, 550, 609, 629, 642, 645, 900, 907, 918, 927, 1053, 1061, 1156, 1178], "ζ = 1/2": [102, 102, 118, 118, 166, 166, 189, 189, 235, 235, 254, 254, 268, 268, 297, 297, 304, 304, 362, 362, 409, 409, 438, 438, 446, 446, 496, 496, 542, 542, 626, 626, 647, 647, 903, 903, 923, 923, 1055, 1055, 1170, 1170]}}, "density_of_states": {"bin_width_cm-1": 100, "percent_of_modes": [1, 15, 23, 9, 13, 11, 8, 0, 0, 9, 4, 5]}, "mean_frequency_cm-1": 477, "mean_frequency_by_element_cm-1": {"Li": 377, "Ni": 215, "P": 647, "O": 524}, "debye_temperature_of_the_mean_frequency_K": 914, "widest_gap_cm-1": 244, "branch_groups": [{"branches": 30, "range_cm-1": [0, 565], "kinetic_energy_percent": {"O": 52, "Ni": 20, "Li": 19}}, {"branches": 4, "range_cm-1": [591, 654], "kinetic_energy_percent": {"O": 73, "P": 18}}, {"branches": 8, "range_cm-1": [898, 1179], "kinetic_energy_percent": {"O": 68, "P": 32}}], "zero_point_energy_meV_per_atom": 88.6, "vibrational_free_energy_meV_per_atom": {"50 K": 89, "100 K": 88, "200 K": 82, "298 K": 70, "600 K": 1, "1000 K": -143}, "vibrational_entropy_J_per_K_mol_atoms": {"50 K": 0.4, "100 K": 2.7, "200 K": 8.9, "298 K": 14.8, "600 K": 28.4, "1000 K": 40.1}, "isochoric_heat_capacity_J_per_K_mol_atoms": {"50 K": 1.4, "100 K": 5.7, "200 K": 12.6, "298 K": 16.6, "600 K": 21.8, "1000 K": 23.7}, "isochoric_specific_heat_at_298_K_J_per_g_K": 0.724, "mean_on_site_force_constant_N_per_m": {"Li": 66, "Ni": 189, "P": 1012, "O": 343}, "rms_displacement_along_one_axis_at_298_K_Å": {"Li": 0.121, "Ni": 0.068, "P": 0.059, "O": 0.077}, "rms_displacement_along_one_axis_at_0_K_Å": {"Li": 0.088, "Ni": 0.039, "P": 0.038, "O": 0.054}, "rms_displacement_by_axis_at_298_K_Å": {"Li": {"a": 0.155, "b": 0.103, "c": 0.095}, "Ni": {"a": 0.073, "b": 0.064, "c": 0.066}, "P": {"a": 0.058, "b": 0.057, "c": 0.063}, "O": {"a": 0.08, "b": 0.075, "c": 0.075}}}, "measured": ["Measured on LiNiPO4 (Pnma): Debye temperature 645 K (single crystal, from elastic constants)."], "structure": {"cell": {"a": 5.376, "b": 8.143, "c": 6.11}, "sites": [["Li", "4c", 0, 0.3295, 0.25], ["Ni", "4a", 0, 0, 0], ["P", "4c", 0, 0.6491, 0.25], ["O", "8f", 0, 0.2462, 0.5443], ["O", "8g", 0.2308, 0.531, 0.25]], "relaxed_in": "r²SCAN+U (U = 2.4 eV on Ni)", "starting_structure": "a measured one from the Crystallography Open Database"}, "ground_state": {"method": "r²SCAN+U", "program": "dft", "energy_above_hull_meV_per_atom": 0, "magnetic_order": "antiferromagnetic"}, "notes_on_the_results": {"notes": ["The zone's boundary is listed only where a wave doubles the cell. The softest mode there has 45% of its kinetic energy on Ni, 33% on O and 15% on P, and moves the atoms mostly along a. Li moves furthest.", "The forces are those of its calculated antiferromagnetic order at 0 K."]}, "run_times": {"this_property": ["r²SCAN+U single point, 64 runs (spin-polarised): from 14 s (28 atoms, 64 k-points) to 49 s (56 atoms, 32 k-points) on 16 vCPUs, summing to 33 min.", "PBEsol+U single point, 2 runs (28 atoms, spin-polarised): 18 s (36 k-points) and 54 s (144 k-points) on 4 vCPUs (Intel Xeon).", "PBEsol+U relaxation (28 atoms, 36 k-points, spin-polarised, 6 steps): 22 s on 4 vCPUs (Intel Xeon 6975P-C).", "PBEsol+U single point with band energies, 2 runs (28 atoms, 144 k-points, spin-polarised): 38 s (bands at 15 k-points) and 60 s (bands at 73 k-points) on 4 vCPUs (Intel Xeon 6975P-C).", "PBEsol+U DFPT permittivity and Born charges with their ground state (28 atoms, 36 k-points, 144-point k-mesh for the field's response in a reduced basis, spin-polarised): 78 s on one H100 GPU.", "phonopy, phonon spectrum and thermal properties from given force constants (14 atoms): 4 s on 4 vCPUs (AMD EPYC).", "phonopy, phonon density of states from given force constants (14 atoms): 3 s on 4 vCPUs (AMD EPYC).", "phonopy, phonon dispersion from given force constants (14 atoms): 2 s on 4 vCPUs (AMD EPYC).", "Together these used 9.1 vCPU-hours and 78 s of an H100."]}}